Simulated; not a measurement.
{"formula": "RhAu4Zn5", "space_group": "P4/mmm", "property": "relaxed structure and formation energy", "method": {"name": "r²SCAN", "program": "dft", "known_error": "On alloys and other crystals with few anions or none in our tests, it missed measured formation enthalpies by 0.05 eV per atom and volumes by 1.5% on average. Its competing phases and elements may have used any of our builds. Put on one zero, their energies agreed within 0.13 meV per atom in nine of ten, but about one magnetic run in fifty ended in another state."}, "notes": ["A learned potential took the relaxation's first steps, and DFT finished it. No distortion of lower symmetry was looked for, except any that an order of spins or orbitals brings, so the crystal may be unstable against one.", "The values with spin–orbit coupling rest on a further run, with no atom moved. All the others leave it out.", "The hull is built from a list of measured and predicted phases of these elements, in the same method. Most of those were relaxed by a learned potential and then loosely by DFT, which in a few left the potential's cell as it was.", "In our tests the cohesive energies of 22 transition metals missed by 0.4 eV per atom on average, and a compound carries its elements' errors in proportion.", "The states at the Fermi level are averaged over about 0.1 eV.", "A label such as Au1 counts that element's sites, in the structure's order.", "The formation energy is relative to fcc Rh, fcc Au and hcp Zn.", "Our list of phases has no other structure of this formula, so none was compared."], "values": {"formation_energy_eV_per_atom": -0.281, "energy_above_hull_meV_per_atom": 21, "cohesive_energy_eV_per_atom": 2.93, "band_gap_eV": 0.0, "states_at_fermi_level_per_eV_per_atom": 0.25, "unenhanced_sommerfeld_coefficient_mJ_per_K2_per_mol_of_atoms": 0.59, "density_g_per_cm3": 13.36, "volume_Å3_per_atom": 15.14, "magnetic_order": "none", "formation_energy_with_spin_orbit_eV_per_atom": -0.286, "band_gap_with_spin_orbit_eV": 0.0, "states_at_fermi_level_with_spin_orbit_per_eV_per_atom": 0.25, "dimensions_of_bonding": 3, "is_polar": false, "nearest_neighbours_Å": {"Rh–Zn": 2.59, "Au–Zn": 2.73}, "neighbours": {"Rh": "8 Zn at 2.59 Å, 4 Rh at 3.06 Å and 2 Au at 3.08 Å", "Au1": "8 Zn at 2.73 Å, 4 Au at 3.06 Å and 1 Rh at 3.08 Å", "Au2": "8 Zn (4 at 2.73 and 4 at 2.74 Å) and 4 Au at 3.06 Å", "Zn1": "8 Au at 2.73 Å and 4 Zn at 3.06 Å", "Zn2": "4 Rh at 2.59 Å, 4 Au at 2.73 Å and 5 Zn (1 at 2.83 and 4 at 3.06 Å)", "Zn3": "8 Au (4 at 2.73 and 4 at 2.74 Å) and 4 Zn at 3.06 Å"}, "lowest_mixture_of_other_formulas": [{"formula": "AuZn", "space_group": "P2_13", "share_of_atoms": 0.6, "formation_energy_eV_per_atom": -0.232, "structure_is_by_analogy": true}, {"formula": "RhAuZn2", "space_group": "P4/mmm", "share_of_atoms": 0.4, "formation_energy_eV_per_atom": -0.406, "structure_is_from": "OQMD"}], "energy_above_that_mixture_meV_per_atom": 21}, "structure": {"cell": {"a": 3.062, "c": 16.144}, "sites": [["Rh", "1a", 0, 0, 0], ["Au", "2g", 0, 0, 0.1905], ["Au", "2g", 0, 0, 0.3975], ["Zn", "1d", 0.5, 0.5, 0.5], ["Zn", "2h", 0.5, 0.5, 0.0875], ["Zn", "2h", 0.5, 0.5, 0.2939]], "relaxed_in": "r²SCAN", "before_relaxation": {"source": "a calculated one from the Alexandria database", "space_group": "P4/mmm", "cell": {"a": 3.167, "c": 15.67}, "sites": [["Rh", "1a", 0, 0, 0], ["Au", "2g", 0, 0, 0.1921], ["Au", "2g", 0, 0, 0.3966], ["Zn", "1d", 0.5, 0.5, 0.5], ["Zn", "2h", 0.5, 0.5, 0.0886], ["Zn", "2h", 0.5, 0.5, 0.2948]]}}, "notes_on_the_results": {"notes": ["The AuZn in the mixture lies 10 meV per atom below a measured form, which is in space group Pm-3m (COD 1510322).", "No lower state came from starting with parallel or opposed spins."]}, "run_times": {"relaxation_and_ground_state": ["The learned potential PET-MAD, first guess at the structure, which DFT may not use (10 atoms): 15 s on 4 vCPUs (AMD EPYC).", "r²SCAN single point, 6 runs (10 atoms): from 11 s (64 k-points, spin-polarised) to 25 s (256 k-points, spin-polarised, light settings) on 4 vCPUs (AMD EPYC), summing to 1.9 min.", "r²SCAN single point, 4 runs (20 atoms, 128 k-points, spin-polarised, light settings): 10 to 17 s each on 16 vCPUs (AMD EPYC), summing to 55 s.", "r²SCAN relaxation, 2 runs (10 atoms): 10 s (288 k-points, 4 steps) and 18 s (576 k-points, 7 steps) on 16 vCPUs (AMD EPYC).", "r²SCAN single point with band energies (10 atoms, 324 k-points, bands at 162 k-points): 11 s on 16 vCPUs (AMD EPYC).", "r²SCAN single point with density of states (10 atoms, 162 k-points, 1,296-point k-mesh for the density of states): 25 s on 4 vCPUs (AMD EPYC).", "r²SCAN+SOC single point with density of states (10 atoms, 162 k-points, 1,296-point k-mesh for the density of states): 28 s on 16 vCPUs (AMD EPYC).", "Together these used 43 vCPU-minutes."]}}